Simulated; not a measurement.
{"formula": "C12H8O2N4", "space_group": "C2/m", "property": "electric field gradients and quadrupole couplings", "method": {"name": "r²SCAN+rVV10", "program": "dft", "known_error": "In our tests on 74 crystals, 83 quadrupole couplings of various elements lay typically 10% from the measured ones, and within 25% four times in five, though small ones can be far off."}, "notes": ["The gradients are for atoms at rest. Vzz is the tensor's principal value of largest size. A coupling is the size of eQVzz/h, for the isotope's tabulated quadrupole moment Q (Stone, IAEA, INDC(NDS)-0833, 2021). A site's number counts its element's sites in the structure's order.", "Our tests had no ²H, and no ¹⁴N in a molecule. Where water or a CH₃, NH₃ or NH₄ group turns, a measured coupling is an average, and can be far smaller."], "caution": "Some of these results are doubtful; see the notes after them.", "structure": {"cell": {"a": 7.933, "b": 6.091, "c": 10.119, "beta": 99.57}, "sites": [["C", "4i", 0.0739, 0, 0.2942], ["C", "4i", 0.2115, 0, 0.4025], ["C", "4i", 0.3188, 0, 0.9754], ["C", "4i", 0.3551, 0, 0.3442], ["C", "4i", 0.3969, 0, 0.1046], ["C", "4i", 0.4116, 0, 0.8636], ["H", "4i", 0.062, 0, 0.704], ["H", "4i", 0.1805, 0, 0.9507], ["H", "4i", 0.2071, 0, 0.5085], ["H", "4i", 0.4892, 0, 0.3839], ["O", "4i", 0.334, 0, 0.748], ["N", "4i", 0.1266, 0, 0.177], ["N", "4i", 0.3013, 0, 0.2079]], "relaxed_in": "r²SCAN+rVV10", "starting_structure": "a measured one from the Crystallography Open Database"}, "values": {"sites": {"C1": {"Vzz_1e21_V_per_m2": 2.66, "asymmetry": 0.79}, "C2": {"Vzz_1e21_V_per_m2": 1.92, "asymmetry": 0.27}, "C3": {"Vzz_1e21_V_per_m2": 2.27, "asymmetry": 0.45}, "C4": {"Vzz_1e21_V_per_m2": -3.23, "asymmetry": 0.05}, "C5": {"Vzz_1e21_V_per_m2": -3.18, "asymmetry": 0.26}, "C6": {"Vzz_1e21_V_per_m2": 4.08, "asymmetry": 0.27}, "H1": {"Vzz_1e21_V_per_m2": 2.71, "asymmetry": 0.07, "isotope": "2H", "quadrupole_coupling_size_MHz": 0.187, "highest_NQR_line_MHz": 0.144}, "H2": {"Vzz_1e21_V_per_m2": 2.74, "asymmetry": 0.05, "isotope": "2H", "quadrupole_coupling_size_MHz": 0.189, "highest_NQR_line_MHz": 0.145}, "H3": {"Vzz_1e21_V_per_m2": 2.95, "asymmetry": 0.07, "isotope": "2H", "quadrupole_coupling_size_MHz": 0.204, "highest_NQR_line_MHz": 0.157}, "H4": {"Vzz_1e21_V_per_m2": 2.94, "asymmetry": 0.06, "isotope": "2H", "quadrupole_coupling_size_MHz": 0.204, "highest_NQR_line_MHz": 0.156}, "O": {"Vzz_1e21_V_per_m2": -18.4, "asymmetry": 0.21, "isotope": "17O", "quadrupole_coupling_size_MHz": 11.4, "highest_NQR_line_MHz": 3.39}, "N1": {"Vzz_1e21_V_per_m2": -8.94, "asymmetry": 0.95, "Vzz_axis": "at 33° to its shortest bond (to C)", "isotope": "14N", "quadrupole_coupling_size_MHz": 4.42, "highest_NQR_line_MHz": 4.36}, "N2": {"Vzz_1e21_V_per_m2": -6.17, "asymmetry": 0.47, "Vzz_axis": "along b", "isotope": "14N", "quadrupole_coupling_size_MHz": 3.05, "highest_NQR_line_MHz": 2.64}}}, "ground_state": {"method": "r²SCAN+rVV10", "program": "dft", "energy_above_hull_meV_per_atom": 347, "magnetic_order": "none"}, "notes_on_the_results": {"notes": ["By Löwdin's projections, N1's p orbital along the axis of Vzz holds 1.53 electrons, and the two across it 1.13 each on average; N2's p orbital along the axis of Vzz holds 1.46 electrons, and the two across it 1.14 each on average. These counts move charge from anions to cations, so they compare only between sites with like neighbours, and to about 0.03 electron. In our tests such counts followed large changes of a gradient, but not always those of about 10%.", "Where the asymmetry is near 1, Vzz's sign and axis say little.", "The remaining notes are on the crystal's structure and ground state.", "Its volume ends 6% smaller than in the measured structure from which it began. The calculation leaves out thermal and zero-point expansion.", "In our tests on crystals of molecules, so narrow a gap in r²SCAN+rVV10 was typically 25 to 40% narrower than HSE06's, which may itself be too narrow."]}, "run_times": {"this_property": ["r²SCAN+rVV10 single point with electric field gradients (26 atoms, 192 k-points): 11 s on 16 vCPUs (AMD EPYC).", "r²SCAN+rVV10 single point (26 atoms, 192 k-points): 13 s on 16 vCPUs (AMD EPYC).", "Together these used 6.4 vCPU-minutes."]}}